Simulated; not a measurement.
{"formula": "Na2LiUSe4", "space_group": "Fmmm", "property": "orbital make-up of the electronic states", "method": {"name": "r²SCAN, with Löwdin's projections of the states", "program": "our DFT code", "known_error": "In our tests on 61 crystals, our DFT code and VASP agreed within 0.05 eV on a centre and 1 point on a share nine times in ten, but another choice of orbitals often changes a share by 10 to 60% of itself, and typically moves a centre by 0.1 eV, or by 0.3 for an early metal's d and 0.7 for a metal's p."}, "notes": ["Our DFT code projects the states on free atoms' orbitals, made orthogonal by Löwdin's method, and our own script averages over energy, so counts and shares are approximate.", "A shell's centre is the mean energy of the middle 80% of its filled states, over all its element's atoms, and its marks are the means around their 10% and 90% points. Its count includes its share of the bonds, so a formally empty shell has one too.", "Energies are from the valence-band top, and states are counted down to −12 eV, or −17 for U 6d and Se 4p. A shell may have gaps between its marks, so its centre is a mean and needn't be a level. Weight in a distant band can pull a mark far out, and the centre too.", "In reality the 5f states of U are much changed by spin–orbit coupling and by correlation, which are left out, so their figures are only a rough guide.", "The shares of the highest filled and the lowest empty state are means over any states that are degenerate with them. Those within 0.3 eV can differ, since a flatter band nearby can outweigh that state.", "The rest of the states lies in shells that aren't named, such as most elements' outer s, or in no orbital, as between the atoms. Most metals' empty p shells aren't projected on, so their neighbours' counts and shares take in part of that weight.", "The d shell of U is wide enough to take in part of the neighbours' states, so its weight in the filled states can be too high.", "These states are calculated without spin–orbit coupling, which would split Se 4p.", "The remaining notes are on the crystal's structure and ground state.", "A partly filled 5f shell has several states in r²SCAN, and a calculation can end in one that is up to 0.1 eV per atom above the lowest, with another gap and another ranking of the magnetic orders.", "The ground state's moments on uranium are the spins alone, without the orbital moments that spin–orbit coupling brings. The real moments on uranium, and their order, may be quite different, or they may vanish.", "r²SCAN puts the filled 5f levels of uranium too high and the empty ones too low, so the real gap may be much wider than r²SCAN's.", "With spin–orbit coupling a gap in r²SCAN is usually too narrow, so it needn't be nearer the real one than the gap without.", "r²SCAN can choose the wrong magnetic order, or give one to a crystal that really has none."], "structure": {"cell": {"a": 8.214, "b": 11.523, "c": 16.35}, "sites": [["Na", "8e", 0.25, 0.25, 0], ["Na", "8i", 0, 0, 0.1204], ["Li", "8f", 0.25, 0.25, 0.25], ["U", "8i", 0, 0, 0.3685], ["Se", "8d", 0.25, 0, 0.25], ["Se", "8g", 0.2747, 0, 0], ["Se", "16m", 0, 0.2306, 0.367]], "relaxed_in": "r²SCAN", "starting_structure": "a calculated one, made by putting other elements into a structure from the Materials Project or the Crystallography Open Database and relaxing it with the learned potential PET-OMat"}, "values": {"filled_shells": {"U 6d": {"electrons_per_atom": 2.6, "centre_eV": null, "lower_mark_eV": null, "upper_mark_eV": -1.4}, "U 5f": {"electrons_per_atom": 2.9, "centre_eV": -0.78, "lower_mark_eV": -1.9, "upper_mark_eV": -0.3}, "Se 4p": {"electrons_per_atom": 4.7, "centre_eV": -1.67, "lower_mark_eV": -3.0, "upper_mark_eV": -0.4}}, "shares_within_0.3_eV_of_the_valence_band_top_percent": {"Se 4p": 60, "U 5f": 38, "U 6d": 1, "the rest": 1}, "shares_within_0.3_eV_of_the_conduction_band_bottom_percent": {"U 5f": 83, "Se 4p": 12, "U 6d": 2, "the rest": 3}, "shares_of_the_highest_filled_state_percent": {"Se 4p": 96, "U 5f": 2, "U 6d": 1, "the rest": 1}, "shares_of_the_lowest_empty_state_percent": {"U 5f": 82, "Se 4p": 9, "U 6d": 6, "the rest": 3}}, "ground_state": {"method": "r²SCAN", "program": "our DFT code", "energy_above_hull_meV_per_atom": 28, "magnetic_order": "antiferromagnetic"}, "notes_on_the_results": {"notes": ["Part of U 6d lies far down, among the s bands, which pull its lower mark down to −11.9 eV, and can pull its centre too, which comes out at −3.78 eV, so neither is given as a value."]}, "run_times": {"this_property": ["Our DFT code, r²SCAN single point with density of states (16 atoms, 5×5×5 k-mesh, 9×9×9 k-mesh for the density of states, spin-polarised): 7.1 min on 16 vCPUs (Intel Xeon)."]}}